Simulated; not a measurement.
{"formula": "Fr2TlAgI6", "space_group": "Fm-3m", "property": "optical response and colour of a metal", "method": {"name": "r²SCAN+rVV10", "program": "dft", "known_error": "In our tests on 21 metals, its reflectance near 633 nm missed the measured one by 4 percentage points in the median, but by 19 to 28 in copper, TiN and AuAl₂, and in an earlier test by 38 in VN."}, "notes": ["The spectrum is that of independent particles, without local fields or spin–orbit coupling. The free electrons' damping isn't calculated, but taken as 0.1 eV. The transitions between bands are smeared by 0.1 eV, and their lifetimes, which would smooth peaks and dips, are left out.", "A reflectance is a flat surface's at normal incidence, and the colour is that of its mirror reflection in daylight. They and ε are means over polarisations. The film is free-standing and has that mean ε, and the sunlight is AM1.5G. The sphere is far smaller than the wavelength, and a value for a range is a mean over photon energy. The dip is the lowest clear local minimum from 390 to 750 nm, and its place is only rough.", "The lowest plasmon is taken as the first energy at which ε₁ rises through zero with an ε₂ under 2, or under 5 if that zero is sharp. The strongest peak of energy loss can lie far higher. Over 8 eV ε₁ often grazes zero, so the plasmon can be many eV wide, and another zero could have counted. Its energy hasn't been tested against measurement.", "The remaining notes are on the crystal's structure and ground state.", "Nearly all the compounds of Fr from which the hull is built are copies of like elements' compounds, so a missing competing phase is likelier than usual.", "r²SCAN+rVV10 puts Cu's and Ag's filled d levels too high, so such a compound's gap is typically 1 to 2 eV too narrow, and can close."], "values": {"unscreened_plasma_energy_of_free_electrons_eV": 1.66, "lowest_plasmon_eV": 13.02, "interband_onset_eV": null, "reflectance_percent": {"450 nm": 13, "550 nm": 11, "633 nm": 9, "650 nm": 9}, "permittivity_at_633_nm": {"ε1": 2.4, "ε2": 1.7}, "dip_in_reflectance": {"wavelength_nm": 410, "reflectance_percent": 8}, "interband_ε2": {"0.5 eV": 6.4, "0.75 eV": 8.5, "1 eV": 7.6, "1.25 eV": 5.1, "1.5 eV": 4.0, "2 eV": 1.7, "3 eV": 1.2, "5 eV": 2.3}, "colour_CIELAB": {"L*": 40, "a*": -3, "b*": -5, "C*": 6}, "sunlight_absorbed_by_an_opaque_piece_percent": 79, "daylight_through_a_10_nm_film_percent": 82, "absorption_of_a_small_sphere_in_water_um2_per_um3": {"400 to 700 nm": 11, "700 to 1350 nm": 15}, "mean_interband_ε2_from_800_to_2500_nm": 6.4}, "structure": {"cell": {"a": 11.898}, "sites": [["Fr", "8c", 0.25, 0.25, 0.25], ["Tl", "4a", 0, 0, 0], ["Ag", "4b", 0.5, 0.5, 0.5], ["I", "24e", 0.2546, 0, 0]], "relaxed_in": "r²SCAN+rVV10", "starting_structure": "a guess, made by putting other elements into another crystal's structure, with its cell estimated from like compounds, by learned potentials and a fit to DFT's volumes"}, "ground_state": {"method": "r²SCAN+rVV10", "program": "dft", "energy_above_hull_meV_per_atom": 9, "magnetic_order": "none"}, "notes_on_the_results": {"notes": ["The mean ε₁ first rises through zero at 0.57 eV, but with an ε₂ of 7.5 that is too damped to count as a plasmon. The lowest zero that is sharp, or has little loss, is the plasmon at 13.02 eV.", "Up to 8 eV, the mean ε₂ of the transitions between bands has local peaks of 9.3 at 0.8 eV, 2.8 at 2.6 eV, 3.3 at 4.0 eV and 6.7 at 7.0 eV. It is already over 1 at 0.3 eV, the lowest energy that is looked at, so no onset is given. But it falls under 1 higher up. Counting only energies below 5 eV, it stays there longest from 3.08 eV, and that stretch ends at 3.53 eV. A clear window, in which it stays under 1 just above the plasmon, is looked for only where the plasmon lies under 5 eV.", "Between 0.5 and 5 eV, a small sphere of it in water absorbs with its most prominent peak at 1.56 eV, where its cross-section for each volume is 19 μm² per μm³ and ε is 0.72 + 3.6i. The sphere's plasmon needs ε₁ near −3.5 and a small ε₂."]}, "run_times": {"this_property": ["r²SCAN+rVV10 single point with independent-particle optics (10 atoms, 5×5×5 k-mesh, 110 empty bands, k·p interpolation between the k-points): 31 min on 4 vCPUs (Intel Xeon)."]}}